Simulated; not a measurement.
{"series": "The resistivity of foreign atoms on the Ru site of Ru", "what_changes": "the foreign element", "about": "These values are gathered from the members' own records, and the series may have further members that aren't given here. A pair of members is compared in the methods that have both. The methods disagree on it if two put it in opposite orders, each by more than any stated margin, and it's otherwise too close to tell if one is within that margin. Signs are counted likewise. A percentage is null where the mean size is within the margin. Agreement between methods doesn't show that they're right.", "quantities": [{"quantity": "the added resistivity in the dilute limit, in µΩ·cm per at.%, as a mean over directions", "methods_and_checks": ["The cold residual resistivity of a lone relaxed defect, by plane-wave PAW DFT, with no spin–orbit coupling. This method passed its lab check on elemental metals. The main method differed from the measured residual resistivities of 67 solutes and vacancies, in 12 elemental metals, by 30% on average, where our limit for passing is 35%. The 6 vacancies were off by a factor of 1.6 on average (5 too high), and the 12 solutes in cobalt by a factor of 1.6 on average (11 too low). The worst was a magnetic solute, too low by a factor of 4.9 in r²SCAN, but within a quarter in three other functionals. The main method differed from 6 less certain values, among them Ru's only two, by a factor of 2.3 on average. We found no measurement for Rh, Ir or a compound."], "members": [{"member": "H bound to a vacancy on the Ru site", "note": "Another form lies within 0.04 eV, and may be the real one.", "r²SCAN": 7.07, "PBEsol": 7.07, "RPBE": 7.14, "LAK": 7.25}, {"member": "Li", "r²SCAN": 6.35, "PBEsol": 6.4, "RPBE": 6.43, "LAK": 6.38}, {"member": "Be", "r²SCAN": 6.78, "PBEsol": 6.85, "RPBE": 6.86, "LAK": 6.82}, {"member": "B", "r²SCAN": 7.62, "PBEsol": 7.66, "RPBE": 7.7, "LAK": 7.74}, {"member": "C bound to a vacancy on the Ru site", "r²SCAN": 8.35, "PBEsol": 8.37, "RPBE": 8.45, "LAK": 8.54}, {"member": "N bound to a vacancy on the Ru site", "r²SCAN": 9.65, "PBEsol": 9.64, "RPBE": 9.75, "LAK": 9.9}, {"member": "O bound to a vacancy on the Ru site", "r²SCAN": 8.19, "PBEsol": 8.17, "RPBE": 8.23, "LAK": 8.41}, {"member": "F bound to a vacancy on the Ru site", "r²SCAN": 8.61, "PBEsol": 8.58, "RPBE": 8.66, "LAK": 8.83}, {"member": "Mg", "r²SCAN": 6.68, "PBEsol": 6.72, "RPBE": 6.75, "LAK": 6.72}, {"member": "Al", "r²SCAN": 7.06, "PBEsol": 7.09, "RPBE": 7.13, "LAK": 7.15}, {"member": "Si", "r²SCAN": 7.57, "PBEsol": 7.59, "RPBE": 7.65, "LAK": 7.68}, {"member": "P", "r²SCAN": 8.28, "PBEsol": 8.28, "RPBE": 8.41, "LAK": 8.46}, {"member": "S", "r²SCAN": 9.45, "PBEsol": 9.49, "RPBE": 9.63, "LAK": 9.61}, {"member": "Cl", "r²SCAN": 9.51, "PBEsol": 9.46, "RPBE": 9.54, "LAK": 9.72}, {"member": "Ar", "r²SCAN": 11.4, "PBEsol": 11.4, "RPBE": 11.4, "LAK": 11.5}, {"member": "Ca", "r²SCAN": 7.38, "PBEsol": 7.46, "RPBE": 7.41, "LAK": 7.4}, {"member": "Sc", "r²SCAN": 5.56, "PBEsol": 5.54, "RPBE": 5.61, "LAK": 5.65}, {"member": "Ti", "r²SCAN": 3.79, "PBEsol": 3.71, "RPBE": 3.81, "LAK": 3.95}, {"member": "V", "r²SCAN": 2.22, "PBEsol": 2.13, "RPBE": 2.21, "LAK": 2.38}, {"member": "Cr", "note": "It has a moment only in r²SCAN, and r²SCAN tends to overstate metals' moments.", "r²SCAN": 1.9, "PBEsol": 0.913, "RPBE": 0.961}, {"member": "Mn", "note": "It has a moment only in r²SCAN, PBEsol and RPBE, and r²SCAN tends to overstate metals' moments.", "r²SCAN": 3.32, "PBEsol": 0.879, "RPBE": 2.11}, {"member": "Co", "note": "It has a moment only in r²SCAN, and r²SCAN tends to overstate metals' moments.", "r²SCAN": 2.04, "PBEsol": 1.05, "RPBE": 1.04}, {"member": "Ni", "r²SCAN": 2.84, "PBEsol": 2.83, "RPBE": 2.85, "LAK": 2.88}, {"member": "Cu", "r²SCAN": 4.99, "PBEsol": 5.0, "RPBE": 5.05, "LAK": 5.07}, {"member": "Zn", "r²SCAN": 6.4, "PBEsol": 6.45, "RPBE": 6.48, "LAK": 6.45}, {"member": "Ga", "r²SCAN": 7.12, "PBEsol": 7.17, "RPBE": 7.19, "LAK": 7.18}, {"member": "Ge", "r²SCAN": 7.7, "PBEsol": 7.74, "RPBE": 7.78, "LAK": 7.8}, {"member": "As", "r²SCAN": 8.37, "PBEsol": 8.39, "RPBE": 8.48, "LAK": 8.49}, {"member": "Se", "r²SCAN": 9.59, "PBEsol": 9.69, "RPBE": 9.9, "LAK": 9.7}, {"member": "Br", "r²SCAN": 10.6, "PBEsol": 10.4, "RPBE": 10.5, "LAK": 10.9}, {"member": "Y", "r²SCAN": 6.78, "PBEsol": 6.86, "RPBE": 6.78, "LAK": 6.76}, {"member": "Zr", "r²SCAN": 4.45, "PBEsol": 4.43, "RPBE": 4.45, "LAK": 4.53}, {"member": "Nb", "r²SCAN": 2.6, "PBEsol": 2.54, "RPBE": 2.58, "LAK": 2.73}, {"member": "Mo", "r²SCAN": 1.25, "PBEsol": 1.2, "RPBE": 1.24, "LAK": 1.35}, {"member": "Rh", "r²SCAN": 0.503, "PBEsol": 0.481, "RPBE": 0.502, "LAK": 0.55}, {"member": "Pd", "r²SCAN": 2.21, "PBEsol": 2.14, "RPBE": 2.23, "LAK": 2.38}, {"member": "Ag", "r²SCAN": 4.64, "PBEsol": 4.59, "RPBE": 4.72, "LAK": 4.85}, {"member": "Cd", "r²SCAN": 6.38, "PBEsol": 6.41, "RPBE": 6.48, "LAK": 6.48}, {"member": "In", "r²SCAN": 7.31, "PBEsol": 7.37, "RPBE": 7.41, "LAK": 7.39}, {"member": "Sn", "r²SCAN": 7.9, "PBEsol": 7.95, "RPBE": 7.99, "LAK": 8.0}, {"member": "Sb", "r²SCAN": 8.34, "PBEsol": 8.38, "RPBE": 8.44, "LAK": 8.47}, {"member": "Te", "r²SCAN": 8.81, "PBEsol": 8.84, "RPBE": 8.94, "LAK": 8.98}, {"member": "I", "r²SCAN": 9.64, "PBEsol": 9.69, "RPBE": 9.93, "LAK": 9.83}, {"member": "Hf", "r²SCAN": 4.48, "PBEsol": 4.44, "RPBE": 4.51, "LAK": 4.64}, {"member": "Ta", "r²SCAN": 2.89, "PBEsol": 2.8, "RPBE": 2.9, "LAK": 3.12}, {"member": "W", "r²SCAN": 1.61, "PBEsol": 1.53, "RPBE": 1.61, "LAK": 1.82}, {"member": "Re", "r²SCAN": 0.683, "PBEsol": 0.641, "RPBE": 0.681, "LAK": 0.809}, {"member": "Os", "note": "Spin–orbit coupling, which these values lack, raises the small cell's by 45%.", "r²SCAN": 0.116, "PBEsol": 0.109, "RPBE": 0.117, "LAK": 0.15}, {"member": "Ir", "note": "Spin–orbit coupling, which these values lack, raises the small cell's by 36%.", "r²SCAN": 0.144, "PBEsol": 0.138, "RPBE": 0.144, "LAK": 0.146}, {"member": "Pt", "r²SCAN": 1.24, "PBEsol": 1.2, "RPBE": 1.26, "LAK": 1.29}, {"member": "Pb", "r²SCAN": 8.08, "PBEsol": 8.13, "RPBE": 8.19, "LAK": 8.19}], "agreement": {"margin": 0.1, "PBEsol against r²SCAN": {"on_each_member's_sign": {"agree": 51, "disagree": 0}, "on_each_pair's_order": {"agree": 1229, "disagree": 15, "too_close_to_tell": 31}, "mean_difference": -0.0874, "mean_absolute_difference_as_percent_of_the_mean_size": 2.2, "mean_absolute_difference_in_changes_between_members_as_percent_of_their_mean_size": 6.3}, "RPBE against r²SCAN": {"on_each_member's_sign": {"agree": 51, "disagree": 0}, "on_each_pair's_order": {"agree": 1233, "disagree": 10, "too_close_to_tell": 32}, "mean_difference": -0.00453, "mean_absolute_difference_as_percent_of_the_mean_size": 2.1, "mean_absolute_difference_in_changes_between_members_as_percent_of_their_mean_size": 5.4}, "LAK against r²SCAN": {"on_each_member's_sign": {"agree": 48, "disagree": 0}, "on_each_pair's_order": {"agree": 1096, "disagree": 0, "too_close_to_tell": 32}, "mean_difference": 0.122, "mean_absolute_difference_as_percent_of_the_mean_size": 2.0, "mean_absolute_difference_in_changes_between_members_as_percent_of_their_mean_size": 2.3}}}]}